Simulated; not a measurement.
{"material": "amorphous SiO₂/largely crystalline HfO₂ with an oxide layer of 50% Gd and 50% Yb", "family": "dipole layers between amorphous silica and largely crystalline hafnia", "design": {"dopant": "Gd", "codopant": "Yb", "share": 50}, "added_cations_1e14_per_cm2": {"Gd": 3.63, "Yb": 3.63}, "method": "Learned potentials made this structure. NEP89 quenched the two films, and PET-MAD relaxed them, and then, with every mass set to 25 u, melted the middle of the stack at 5000 K, held it at 3200 K for 4.5 ps, cooled it to 1400 K in 9 ps and then to 100 K, and relaxed it. r²SCAN in VASP at 420 eV (PAW, Γ point, dipole correction) then relaxed it for up to 12 steps, towards 0.12 eV/Å. Atoms tagged 0 stayed where the potentials put them, and those tagged 2 moved as one body. A threshold shift is the vacuum step of a blank, which is the same stack with a layer of HfO₂, less this stack's. The learned potential is poor for open 4f shells, so it melted Y in place of Gd, and only the DFT relaxation tells the two apart. There Gd is trivalent, with its 4f electrons held in the core, so their levels are left out of the gap. The learned potential is poor for open 4f shells, so it melted Lu in place of Yb, and only the DFT relaxation tells the two apart. There Yb is trivalent, with its 4f electrons held in the core, so their levels are left out of the gap. Our DFT code has no PAW file of Eu, Gd or Yb with 4f in the core, so VASP calculated these cells. The undoped ones are our DFT code's.", "check_against_measurements": "This method missed its check: for six elements, differences between mean shifts were 0.32 V off, where 0.25 was allowed and predicting no change gives 0.44. That supports a large change's direction, and not its size. The other quantities are unchecked. Measured with Gd alone, in other stacks: about −0.35 V from a cap of unknown dose, though +0.11 V without the gate's silicon overlayer (Caraveo-Frescas et al., Applied Physics Letters, 2012). No measured shift was compared for Yb.", "limits": "There is no silicon channel, gate metal or fixed charge, and the layer was put at the interface by hand. The potentials have no explicit long-range electrostatics. PET-MAD's energies favour large dipoles more than r²SCAN's do, so it probably exaggerates differences between layers. The slab's free faces can set its gap. The melt's height is fixed by an assumed volume for each oxide, which the added thickness mostly repeats.", "note": "This is one small glass. Its step scatters from glass to glass by 0.6 to 1.2 V, depending on the layer, so only the mean of many is a prediction. A state's shares are of its weight inside VASP's PAW spheres, and another division would give other shares.", "zero_of_the_shifts": "The blank only adds HfO₂ to HfO₂, which should shift nothing, yet its vacuum step lies 0.26 ± 0.05 V from that of the stack with no layer, for an unknown cause. So the zero of these shifts is unsure by about that much, and those from the blank were mostly more negative than the measured ones.", "threshold_shift_of_all_cells_V": {"mean": -0.424, "standard_error": 0.083, "cells": 128, "mean_from_the_stack_with_no_layer": -0.159}, "r2SCAN": {"vacuum_step_hafnia_less_silica_eV": -0.978, "slab_gap_eV": 4.214, "highest_filled_state_shares": {"O": 0.93, "Si": 0.0, "Hf": 0.05, "Gd": 0.01, "Yb": 0.01}, "lowest_empty_state_shares": {"O": 0.18, "Si": 0.0, "Hf": 0.8, "Gd": 0.01, "Yb": 0.0}, "threshold_shift_V": -0.029, "largest_force_left_eV_per_angstrom": 0.231, "dopants": {"Gd": {"effective_coordination_number": 5.59, "oxygen_bond_angstrom": 2.305, "share_of_its_oxygens_on_Si": 0.45, "share_of_its_oxygens_on_Hf": 0.7}, "Yb": {"effective_coordination_number": 4.5, "oxygen_bond_angstrom": 2.16, "share_of_its_oxygens_on_Si": 0.83, "share_of_its_oxygens_on_Hf": 0.28}}, "Si_O_Si_bridges": 38, "oxygens_on_one_Si": 20, "O_O_bonds": 0}, "structure_from_the_learned_potentials": {"cell_angstrom": [10.5, 10.5, 29.0], "elements": "O Si O Si O O O O O O Si O Si O O O O Si O Si O O O Si O O Si O O O O Si Si Si O O Si O Si O O O O O O O Si Si Si O Si O Si Si O Si O O O O Si O Si Si O O O O O O Si O O Hf O O Hf Hf Hf Hf O Hf O O Hf O Hf Hf Hf Hf O Hf O O O Hf O O Hf Hf O O O O O O O O O O O Hf Hf O O O O O Hf O Hf Hf O Hf Hf O O O Hf O O O O O O O Hf O O O O O O O O O Gd Yb Yb Gd Gd O Yb Yb O O O Gd O O O O O O", "tags": "01110011101001001010010001100110000011100011000111010000011110111111101121121222211212222111122112211222212212121121222121121112222112111112121111111111111111111111", "positions_angstrom": [[3.092, 1.121, 7.595], [7.224, 8.233, 11.077], [5.264, 5.591, 9.929], [4.347, 8.229, 12.478], [2.183, 6.984, 5.803], [3.866, 6.94, 7.844], [1.441, 2.188, 9.544], [0.157, 6.007, 10.504], [1.24, 0.306, 11.758], [9.058, 6.115, 8.513], [2.023, 9.655, 10.921], [5.565, 9.463, 7.436], [1.804, 0.98, 8.56], [6.518, 4.946, 12.376], [3.583, 2.873, 5.781], [0.832, 9.074, 6.442], [8.544, 1.785, 10.459], [8.568, 6.41, 7.002], [2.207, 10.156, 9.396], [7.041, 9.083, 7.998], [3.903, 4.361, 8.078], [8.019, 9.161, 12.135], [1.005, 6.893, 8.115], [4.42, 4.039, 6.563], [9.868, 6.897, 6.113], [3.417, 9.264, 11.646], [5.384, 0.11, 13.872], [9.535, 0.22, 5.434], [8.294, 2.97, 8.063], [8.983, 4.509, 13.08], [4.751, 9.061, 13.911], [8.001, 0.454, 5.967], [0.483, 0.132, 6.169], [3.167, 1.306, 5.99], [6.786, 10.088, 5.229], [8.024, 4.979, 6.38], [5.557, 4.465, 11.115], [8.914, 7.791, 14.871], [9.103, 5.872, 10.088], [7.524, 7.674, 7.244], [7.779, 2.079, 5.788], [0.487, 0.898, 7.615], [7.089, 8.932, 9.601], [8.088, 6.854, 10.862], [7.997, 10.326, 7.496], [5.934, 3.531, 6.77], [3.774, 6.914, 6.2], [7.973, 3.07, 9.673], [10.439, 4.186, 13.759], [1.269, 8.223, 10.612], [7.532, 3.424, 6.712], [2.993, 4.377, 14.851], [3.947, 5.738, 8.951], [5.308, 9.598, 5.839], [4.627, 8.132, 5.488], [0.841, 7.464, 6.591], [4.285, 0.281, 5.422], [6.466, 3.243, 10.364], [5.741, 7.951, 11.676], [6.981, 0.183, 14.369], [7.462, 4.56, 13.666], [4.343, 5.45, 5.736], [1.294, 6.871, 9.727], [3.104, 5.437, 16.044], [8.812, 4.302, 10.307], [9.433, 0.48, 15.696], [0.875, 3.288, 12.671], [2.675, 6.017, 9.941], [7.412, 5.567, 14.942], [1.712, 0.873, 5.357], [7.843, 6.936, 15.803], [7.109, 3.021, 14.108], [3.725, 2.976, 21.765], [6.702, 10.314, 19.142], [10.254, 7.496, 19.441], [8.926, 8.223, 23.719], [8.472, 6.408, 19.253], [10.222, 2.971, 23.347], [2.311, 8.224, 22.246], [4.974, 2.972, 23.349], [6.446, 9.972, 21.957], [3.699, 1.335, 16.723], [2.534, 1.257, 20.23], [8.975, 6.471, 21.761], [9.848, 9.354, 19.947], [8.925, 1.225, 23.719], [10.222, 6.471, 23.347], [10.224, 9.971, 23.348], [7.56, 1.222, 22.244], [8.83, 9.688, 13.896], [2.7, 8.155, 20.178], [3.876, 2.786, 19.616], [2.823, 7.036, 15.626], [8.974, 9.971, 21.762], [3.677, 8.225, 23.722], [5.911, 4.571, 17.887], [4.986, 0.973, 19.619], [3.676, 4.728, 23.723], [2.31, 4.725, 22.248], [4.689, 6.914, 19.785], [4.671, 5.4, 16.549], [0.867, 4.722, 23.769], [3.676, 1.225, 23.722], [8.926, 4.724, 23.72], [1.197, 6.474, 21.958], [7.716, 1.317, 20.109], [8.976, 2.972, 21.761], [6.119, 8.221, 23.767], [0.676, 8.748, 16.687], [6.448, 2.971, 21.958], [9.919, 4.763, 19.078], [4.974, 9.971, 23.348], [1.12, 3.856, 18.452], [7.902, 8.383, 20.071], [6.118, 1.222, 23.77], [3.543, 6.9, 12.843], [1.197, 2.972, 21.96], [1.197, 9.974, 21.959], [7.561, 4.722, 22.244], [10.301, 2.198, 18.41], [2.309, 1.223, 22.248], [0.248, 0.162, 17.267], [5.251, 8.874, 19.64], [7.56, 8.222, 22.244], [3.416, 10.036, 19.63], [6.524, 7.806, 16.034], [9.011, 10.175, 18.416], [3.725, 9.973, 21.764], [4.973, 6.471, 23.347], [6.446, 6.472, 21.957], [3.726, 6.475, 21.763], [6.523, 0.339, 17.314], [1.874, 5.283, 17.191], [0.868, 8.222, 23.771], [7.639, 4.68, 20.114], [2.583, 2.518, 18.019], [8.693, 3.04, 19.42], [2.229, 4.295, 20.008], [7.605, 3.328, 17.724], [0.868, 1.221, 23.771], [6.397, 6.462, 18.749], [6.118, 4.721, 23.769], [3.755, 7.213, 18.119], [1.132, 9.861, 18.999], [9.266, 1.049, 12.997], [4.187, 3.956, 11.718], [7.6, 1.715, 16.037], [0.144, 1.99, 11.087], [2.747, 4.958, 12.859], [0.744, 7.623, 14.8], [1.576, 7.525, 18.245], [10.308, 3.183, 15.004], [7.31, 1.67, 12.336], [4.557, 8.167, 16.376], [5.473, 0.715, 12.408], [0.303, 9.461, 13.876], [4.552, 0.958, 14.98], [0.677, 1.268, 14.156], [3.687, 10.004, 17.52], [4.788, 4.66, 19.535], [0.721, 5.61, 13.84], [8.553, 6.487, 17.208], [1.752, 0.973, 16.079], [4.962, 2.778, 17.617]]}, "structure_after_r2SCAN": {"cell_angstrom": [10.5, 10.5, 29.0], "elements": "O Si O Si O O O O O O Si O Si O O O O Si O Si O O O Si O O Si O O O O Si Si Si O O Si O Si O O O O O O O Si Si Si O Si O Si Si O Si O O O O Si O Si Si O O O O O O Si O O Hf O O Hf Hf Hf Hf O Hf O O Hf O Hf Hf Hf Hf O Hf O O O Hf O O Hf Hf O O O O O O O O O O O Hf Hf O O O O O Hf O Hf Hf O Hf Hf O O O Hf O O O O O O O Hf O O O O O O O O O Gd Yb Yb Gd Gd O Yb Yb O O O Gd O O O O O O", "tags": "01110011101001001010010001100110000011100011000111010000011110111111101121121222211212222111122112211222212212121121222121121112222112111112121111111111111111111111", "positions_angstrom": [[3.092, 1.121, 7.595], [7.172, 8.118, 11.032], [5.279, 5.575, 9.895], [4.293, 8.0, 12.398], [2.183, 6.984, 5.803], [3.866, 6.94, 7.844], [1.444, 2.16, 9.568], [0.158, 5.925, 10.495], [1.352, 0.254, 11.69], [9.058, 6.115, 8.513], [2.052, 9.568, 10.848], [5.565, 9.463, 7.436], [1.804, 0.98, 8.56], [6.539, 4.746, 12.246], [3.583, 2.873, 5.781], [0.832, 9.074, 6.442], [8.519, 1.685, 10.363], [8.568, 6.41, 7.002], [2.202, 10.11, 9.335], [7.041, 9.083, 7.998], [3.903, 4.361, 8.078], [7.978, 9.124, 12.009], [1.005, 6.893, 8.115], [4.42, 4.039, 6.563], [9.868, 6.897, 6.113], [3.412, 9.078, 11.568], [5.465, -0.22, 13.736], [9.535, 0.22, 5.434], [8.294, 2.97, 8.063], [9.036, 4.134, 12.881], [4.768, 8.745, 13.854], [8.001, 0.454, 5.967], [0.483, 0.132, 6.169], [3.167, 1.306, 5.99], [6.786, 10.088, 5.229], [8.024, 4.979, 6.38], [5.568, 4.336, 10.977], [9.107, 7.446, 14.558], [9.1, 5.798, 10.074], [7.524, 7.674, 7.244], [7.779, 2.079, 5.788], [0.487, 0.898, 7.615], [7.029, 8.864, 9.585], [8.087, 6.774, 10.857], [7.997, 10.326, 7.496], [5.934, 3.531, 6.77], [3.774, 6.914, 6.2], [7.956, 3.007, 9.639], [10.441, 3.854, 13.669], [1.208, 8.187, 10.562], [7.532, 3.424, 6.712], [3.102, 4.037, 14.494], [3.947, 5.738, 8.951], [5.308, 9.598, 5.839], [4.627, 8.132, 5.488], [0.841, 7.464, 6.591], [4.285, 0.281, 5.422], [6.417, 3.171, 10.144], [5.708, 7.734, 11.628], [7.07, -0.152, 14.194], [7.506, 4.218, 13.456], [4.343, 5.45, 5.736], [1.272, 6.818, 9.715], [3.306, 4.986, 15.76], [8.796, 4.232, 10.272], [9.632, 0.046, 15.458], [0.939, 3.034, 12.586], [2.668, 5.982, 9.941], [7.574, 5.195, 14.757], [1.712, 0.873, 5.357], [8.108, 6.569, 15.554], [7.138, 2.67, 13.83], [3.994, 2.454, 21.433], [6.959, 9.854, 18.754], [10.529, 6.968, 19.114], [9.194, 7.701, 23.388], [8.756, 5.891, 18.936], [10.491, 2.449, 23.016], [2.58, 7.702, 21.915], [5.243, 2.45, 23.017], [6.714, 9.45, 21.626], [3.936, 0.822, 16.55], [2.794, 0.731, 19.916], [9.243, 5.949, 21.43], [10.082, 8.8, 19.636], [9.194, 0.703, 23.388], [10.491, 5.949, 23.016], [10.492, 9.449, 23.017], [7.828, 0.7, 21.912], [8.99, 9.366, 13.763], [2.975, 7.655, 19.857], [4.113, 2.32, 19.315], [2.996, 6.608, 15.495], [9.243, 9.449, 21.43], [3.945, 7.703, 23.391], [6.097, 4.114, 17.554], [5.199, 0.484, 19.211], [3.944, 4.206, 23.392], [2.578, 4.203, 21.916], [4.994, 6.401, 19.502], [4.9, 4.934, 16.166], [1.135, 4.2, 23.438], [3.944, 0.703, 23.39], [9.194, 4.202, 23.388], [1.466, 5.952, 21.627], [7.936, 0.825, 19.782], [9.245, 2.45, 21.429], [6.388, 7.699, 23.436], [0.86, 8.334, 16.337], [6.716, 2.449, 21.627], [10.154, 4.242, 18.769], [5.242, 9.449, 23.017], [1.349, 3.342, 18.172], [8.18, 7.817, 19.779], [6.387, 0.7, 23.438], [3.36, 6.735, 12.747], [1.465, 2.45, 21.628], [1.466, 9.452, 21.628], [7.829, 4.2, 21.912], [10.493, 1.693, 18.104], [2.578, 0.701, 21.916], [0.452, -0.303, 17.024], [5.54, 8.382, 19.261], [7.828, 7.7, 21.913], [3.687, 9.515, 19.335], [6.818, 7.473, 15.844], [9.21, 9.643, 18.134], [3.994, 9.451, 21.432], [5.242, 5.949, 23.016], [6.715, 5.95, 21.625], [3.994, 5.953, 21.432], [6.742, -0.005, 16.985], [2.146, 4.728, 16.94], [1.136, 7.7, 23.44], [7.912, 4.182, 19.841], [2.793, 2.01, 17.758], [8.91, 2.559, 19.133], [2.474, 3.77, 19.711], [7.809, 2.943, 17.461], [1.136, 0.699, 23.44], [6.681, 5.93, 18.431], [6.387, 4.199, 23.438], [4.051, 6.623, 17.865], [1.334, 9.354, 18.695], [9.368, 0.798, 12.869], [4.179, 3.795, 11.493], [7.899, 1.462, 15.718], [0.087, 1.838, 11.045], [2.667, 4.662, 12.58], [1.072, 7.339, 14.396], [1.84, 7.054, 17.853], [10.258, 2.812, 14.882], [7.391, 1.146, 12.162], [4.817, 7.661, 16.164], [5.502, 0.299, 12.237], [0.423, 9.181, 13.527], [4.63, 0.712, 14.746], [0.892, 0.939, 13.97], [3.887, 9.429, 17.226], [5.039, 4.183, 19.245], [0.719, 5.267, 13.767], [8.878, 6.091, 16.908], [1.968, 0.5, 15.878], [5.145, 2.353, 17.335]]}, "run_times": ["melt and quench of 2 cells with the learned potential PET-MAD, 64 runs (164 atoms): 2,868 to 4,470 s each on 4 vCPUs (AMD EPYC, Intel Xeon).", "r²SCAN relaxation in VASP, 128 runs (164 atoms): 917 to 5,126 s each on 16 vCPUs (AMD EPYC, Intel Xeon).", "HSE06 single point in VASP, 4 runs (164 atoms): 1,371 to 2,022 s each on 16 vCPUs (AMD EPYC, Intel Xeon)."]}